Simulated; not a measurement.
{"formula": "CsGeCl3", "space_group": "R3m", "property": "relaxed structure and ground state", "method": {"name": "optB88-vdW", "program": "VASP 6.6.1", "in_general": "The crystal is relaxed with density functional theory in VASP, a plane-wave PAW code, using optB88-vdW, a nonlocal van der Waals functional, with spin. DFT starts from a learned potential's guess (PET-MAD or PET-OMat) where that lies near the starting structure, and from the starting structure too where the guess goes far. A few collinear magnetic orders are tried wherever a moment survives, and the relaxation keeps the starting symmetry unless such an order lowers it. All this is at 0 K, for perfectly ordered crystals, without zero-point energy, spin–orbit coupling or a Hubbard U. VASP gives the energies, forces and stresses, and our own optimiser moves the atoms and the cell, with the stress corrected for the finite cutoff."}, "structure": {"cell": {"a": 7.572, "c": 9.391}, "sites": [["Cs", "3a", 0, 0, 0], ["Ge", "3a", 0, 0, 0.4848], ["Cl", "9b", 0.157, 0.843, 0.3455]], "relaxed_in": "optB88-vdW", "starting_structure": "a calculated one from the Materials Project", "before_relaxation": {"space_group": "R3m", "cell": {"a": 7.694, "c": 9.535}, "sites": [["Cs", "3a", 0, 0, 0], ["Ge", "3a", 0, 0, 0.4829], ["Cl", "9b", 0.1506, 0.8494, 0.351]]}}, "values": {"volume_Å3_per_atom": 31.09, "density_g_per_cm3": 3.33, "formation_energy_eV_per_atom": -1.604, "band_gap_eV": 1.65, "least_direct_gap_eV": 1.65, "magnetic_order": "none"}, "notes_on_the_results": {"notes": ["Relaxed CsGeCl₃: space group R3m, 5 atoms in the primitive cell, 31.09 Å³ per atom, 3.33 g/cm³", "Neighbours: Cs has 12 Cl (6 at 3.79, 3 at 3.80 and 3 at 3.84 Å) [CsCl₁₂ cuboctahedron]. Ge has 6 Cl (3 at 2.44 and 3 at 2.94 Å) [GeCl₃ trigonal pyramid]. Cl has 2 Ge at 2.44 and 2.94 Å (174° apart) and 4 Cs (2 at 3.79, 1 at 3.80 and 1 at 3.84 Å).", "Formation energy: −1.604 eV per atom, from bcc Cs (space group Im-3m), Ge (space group Fd-3m) and Cl₂ molecules.", "Magnetism: no moments survive from a start with parallel spins.", "Band gap (optB88-vdW): 1.65 eV, direct, at the zone-boundary point k = (0, 0, 1.5). Here k is in the reciprocal axes of the conventional cell."]}, "run_times": {"this_calculation": ["VASP, optB88-vdW single point, 2 runs (5 atoms): 23 s (32 k-points, spin-polarised, light settings) and 34 s (128 k-points) on 16 vCPUs.", "The learned potential PET-OMat, finite-difference Hessian to precondition DFT's relaxation (5 atoms): 9 s on 4 vCPUs (Intel Xeon).", "VASP, optB88-vdW relaxation (5 atoms, 32 k-points, 4 steps): 65 s on 16 vCPUs (AMD EPYC).", "VASP, optB88-vdW single point with band energies (5 atoms, 54 k-points, bands at 86 k-points): 72 s on 16 vCPUs (AMD EPYC).", "Together these used 52 vCPU-minutes."]}}